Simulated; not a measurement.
{"formula": "TbNiZn", "space_group": "P-62m", "property": "plasma frequency and Fermi velocity", "method": {"name": "r²SCAN", "program": "Our DFT code and BoltzTraP2 26.3.1", "known_error": "In our tests on 28 metals, its plasma frequencies missed the measured ones by 13% in the median and were mostly too high, most of all in the magnets Fe and FeSn, at 1.7 and 2.6 times the measured."}, "notes": ["BoltzTraP2 interpolated the bands from 720 irreducible k-points. The sums over the Fermi surface are at 300 K, without spin–orbit coupling. The plasma frequency is Drude's, unscreened. All electrons are taken to have one mean free path λ, which isn't calculated. Correlations that make electrons heavier are left out.", "The remaining notes are on the crystal's structure and ground state.", "Tb is calculated as trivalent, with its 4f electrons held in the core, so their moment and levels are left out. Its PAW file is pslibrary's, regenerated with an added f projector that was set by agreement with VASP."], "structure": {"cell": {"a": 6.99, "c": 3.732}, "sites": [["Tb", "3f", 0.4108, 0, 0], ["Ni", "1a", 0, 0, 0], ["Ni", "2d", "1/3", "2/3", 0.5], ["Zn", "3g", 0.7608, 0, 0.5]], "relaxed_in": "r²SCAN", "starting_structure": "a calculated one from the Materials Project"}, "values": {"plasma_frequency_eV": 3.8, "rms_fermi_velocity_1e5_m_per_s": 3.71, "resistivity_times_mean_free_path_1e-16_ohm_m2": 13.9, "lowest_plasma_frequency_eV": 3.22, "highest_plasma_frequency_eV": 4.75, "resistivity_times_mean_free_path_along_best_axis_1e-16_ohm_m2": 8.98, "resistivity_times_mean_free_path_along_worst_axis_1e-16_ohm_m2": 19.0}, "ground_state": {"method": "r²SCAN", "program": "our DFT code", "energy_above_hull_meV_per_atom": 4, "magnetic_order_without_4f_moments": "none"}, "notes_on_the_results": {"notes": ["The plasma frequency is 3.22 eV in the ab plane and 4.75 along c, with a root mean square of 3.80. On their own k-mesh, these sums have 0.70 states per eV and atom at the Fermi level.", "The resistivity times λ is 19.0 × 10⁻¹⁶ Ω m² in the ab plane and 8.98 along c, with a harmonic mean of 13.9."]}, "run_times": {"this_property": ["Our DFT code, r²SCAN single point with band energies (9 atoms, 396 k-points, bands at 56 k-points): 22 s on 4 vCPUs (AMD EPYC).", "Our DFT code, r²SCAN single point with band energies, 6 runs (9 atoms, 396 k-points): from 10 s (bands at 140 k-points) to 32 s (bands at 720 k-points) on 16 vCPUs (AMD EPYC), summing to 2.0 min.", "BoltzTraP2, band interpolation and Boltzmann transport, 4 runs (9 atoms, 6 bands): from 5 s (56 irreducible k-points) to 10 s (720 irreducible k-points) on 4 vCPUs (AMD EPYC), summing to 27 s.", "Together these used 36 vCPU-minutes."]}}